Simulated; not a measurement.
{"formula": "NaBi2FeO6", "space_group": "R3", "property": "relaxed structure and formation energy", "method": {"name": "r²SCAN+U (U = 2.5 eV on Fe)", "program": "dft", "known_error": "On oxides and halides with a U in our tests, it missed measured formation enthalpies by 0.03 eV per atom and volumes by 1% on average. Its competing phases and elements may have used any of our builds. Put on one zero, their energies agreed within 0.13 meV per atom in nine of ten, but about one magnetic run in fifty ended in another state."}, "notes": ["A learned potential took the relaxation's first steps, and DFT finished it. No distortion of lower symmetry was looked for, except any that an order of spins or orbitals brings, so the crystal may be unstable against one.", "The values with spin–orbit coupling rest on a further run, with no atom moved and the spins started along c. All the others leave it out. In our tests on four compounds of Pb, formation energies lay 0.12 eV per atom below measured enthalpies on average without the coupling, and 0.03 below with it.", "The hull is built from a list of measured and predicted phases of these elements, in the same method. Most of those were relaxed by a learned potential and then loosely by DFT, which in a few left the potential's cell as it was.", "The energies of the metals with a U, and of O₂, F₂ and Cl₂, each have a shift that is fitted to measured formation enthalpies.", "A label such as Bi1 counts that element's sites, in the structure's order.", "The formation energy is relative to bcc Na, rhombohedral Bi, Fe's fitted energy and O₂'s fitted energy.", "Our list of phases has no other structure of this formula, so none was compared.", "Its gap is called direct or indirect in the zone of the magnetic cell, which is twice as large as the crystal's primitive cell and folds its bands.", "In our tests on oxides, the gap in r²SCAN with a U missed measured ones by 0.5 eV on average, and was about as often too wide as too narrow.", "r²SCAN+U can choose the wrong magnetic order, or give one to a crystal that really has none."], "values": {"formation_energy_eV_per_atom": -1.427, "energy_above_hull_meV_per_atom": 27, "band_gap_eV": 0.97, "gap_is_direct": false, "least_direct_gap_eV": 1.12, "density_g_per_cm3": 7.3, "volume_Å3_per_atom": 13.49, "magnetic_order": "antiferromagnetic", "kind_of_order_is_decided_in_this_method": true, "net_moment_μB_per_formula_unit": 0.0, "formation_energy_with_spin_orbit_eV_per_atom": -1.33, "band_gap_with_spin_orbit_eV": 0.93, "dimensions_of_bonding": 3, "is_polar": true, "nearest_neighbours_Å": {"Fe–O": 2.0, "Bi–O": 2.09, "Na–O": 2.29}, "neighbours": {"Na": "6 O (3 at 2.29 and 3 at 2.54 Å) [NaO₆ octahedron, uneven bonds, angles 70 to 106°]", "Bi1": "6 O (3 at 2.09 and 3 at 2.16 Å) [BiO₆ octahedron, angles 78 to 100°]", "Bi2": "6 O (3 at 2.34 and 3 at 2.39 Å) [BiO₆ octahedron, angles 70 to 103°]", "Fe": "6 O (3 at 2.00 and 3 at 2.11 Å) [FeO₆ octahedron, angles 81 to 99°]", "O1": "1 Fe at 2.00 Å, 2 Bi at 2.16 and 2.34 Å and 1 Na at 2.54 Å", "O2": "2 Bi at 2.09 and 2.39 Å, 1 Fe at 2.11 Å and 1 Na at 2.29 Å"}, "shortest_distances_of_other_pairs_Å": {"Bi–Fe": 3.17, "Na–Bi": 3.25, "Na–Fe": 3.92, "Bi–Bi": 3.96}, "lowest_mixture_of_other_formulas": [{"formula": "Bi4O7", "space_group": "P-1", "share_of_atoms": 0.367, "formation_energy_eV_per_atom": -1.291, "structure_is_from": "the Materials Project"}, {"formula": "Fe2O3", "space_group": "R-3c", "share_of_atoms": 0.25, "formation_energy_eV_per_atom": -1.703, "structure_is_from": "the Materials Project"}, {"formula": "NaBiO3", "space_group": "R-3", "share_of_atoms": 0.25, "formation_energy_eV_per_atom": -1.365, "structure_is_from": "the Materials Project"}, {"formula": "Na3BiO4", "space_group": "P2/c", "share_of_atoms": 0.133, "formation_energy_eV_per_atom": -1.601, "structure_is_from": "the Materials Project"}], "energy_above_that_mixture_meV_per_atom": 27}, "structure": {"cell": {"a": 5.513, "c": 15.375}, "sites": [["Na", "3a", 0, 0, 0], ["Bi", "3a", 0, 0, 0.2116], ["Bi", "3a", 0, 0, 0.7246], ["Fe", "3a", 0, 0, 0.5183], ["O", "9b", 0.0085, 0.3866, 0.7901], ["O", "9b", 0.0633, 0.7002, 0.2749]], "relaxed_in": "r²SCAN+U (U = 2.5 eV on Fe)", "before_relaxation": {"source": "a calculated one from the Alexandria database", "space_group": "R3", "cell": {"a": 5.583, "c": 15.622}, "sites": [["Na", "3a", 0, 0, 0], ["Bi", "3a", 0, 0, 0.2126], ["Bi", "3a", 0, 0, 0.7263], ["Fe", "3a", 0, 0, 0.5215], ["O", "9b", 0.0057, 0.3811, 0.7919], ["O", "9b", 0.0658, 0.6993, 0.2764]]}}, "notes_on_the_results": {"notes": ["Through its 6 O, Na shares a face with 1 Bi, edges with 3 Bi, and corners with 3 Bi and 6 Fe. Through its 6 O, Bi1 shares a face with 1 Na, edges with 3 Fe, and corners with 3 Na and 6 Bi (Bi–O–Bi 124 to 140°). Through its 6 O, Bi2 shares a face with 1 Fe, edges with 3 Na, and corners with 6 Bi (Bi–O–Bi 124 to 140°) and 3 Fe. Through its 6 O, Fe shares a face with 1 Bi, edges with 3 Bi, and corners with 6 Na and 3 Bi.", "Occupations of the d shells' natural orbitals, out of 1 for each spin, with U = 2.5 eV on Fe: Fe, majority 1.00 × 2, 0.99 × 3 and minority 0.26 × 2, 0.10 × 2, 0.08."]}, "run_times": {"relaxation_and_ground_state": ["The learned potential PET-OMat, first guess at the structure, which DFT may not use (10 atoms): 10 s on 4 vCPUs (AMD EPYC).", "r²SCAN+U single point, 8 runs: from 6 s (10 atoms, 98 k-points, light settings) to 67 s (10 atoms, 400 k-points, spin-polarised) on 4 vCPUs, summing to 2.6 min.", "r²SCAN+U single point, 4 runs (spin-polarised): from 10 s (10 atoms, 320 k-points) to 26 s (20 atoms, 200 k-points) on 16 vCPUs, summing to 62 s.", "r²SCAN+U relaxation (10 atoms, 162 k-points, spin-polarised, 8 steps): 29 s on 4 vCPUs (AMD EPYC 9R45).", "r²SCAN+U single point with band energies, 2 runs (20 atoms, 200 k-points, spin-polarised): 52 s (bands at 59 k-points) and 89 s (bands at 266 k-points) on 16 vCPUs (AMD EPYC).", "r²SCAN+U single point with band energies (20 atoms, 200 k-points, bands at 45 k-points, spin-polarised): 4 s on one H100 GPU.", "r²SCAN+U single point with band energies (20 atoms, 48 k-points, bands at 14 k-points, spin-polarised): 60 s on 4 vCPUs (Intel Xeon 6975P-C).", "r²SCAN+U+SOC single point with band energies (20 atoms, 48 k-points, bands at 14 k-points): 7.9 min on 4 vCPUs (AMD EPYC 7R43).", "Together these used 1.7 vCPU-hours and 4 s of an H100."]}}